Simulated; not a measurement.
{"formula": "KH4F5", "space_group": "I4_1/a", "property": "Seebeck coefficient against doping and temperature", "of": {"carriers": "electrons"}, "method": {"name": "Boltzmann equation at a constant relaxation time, on r²SCAN's bands with spin–orbit coupling", "program": "The DFT code and BoltzTraP2 26.3.1", "known_error": "In our only tests with gaps over 1 eV in r²SCAN, on three oxides and TiCoSb, whose gaps reach 2.2 eV, it fell short of all 14 measured coefficients, typically by a third."}, "notes": ["BoltzTraP2 interpolated the bands from 65 k-points that symmetry leaves distinct, and misses further points near the edges by about 2 meV.", "Each mass is that of one parabolic band with as many electrons and the same conductivity or Seebeck coefficient.", "The values without an axis are for grains of all orientations side by side.", "While one sign of carrier conducts, the coefficient depends on how the relaxation time changes with energy, and not on its length. The second set of values has scattering in proportion to the density of states, which in doped crystals missed measurements by more, nearly always falling short, and sometimes had the wrong sign.", "The highest power factor is sought among the dopings of 10¹⁷ to 10²¹ per cm³ that give the coefficient the carriers' own sign, and leave the Fermi level within 0.5 eV of the gap.", "Doping only moves the Fermi level in the static crystal's bands, which is crude at 10²¹ per cm³. Phonon drag and polarons are left out, and whether the crystal can be so doped or so heated isn't calculated.", "The remaining notes are on the crystal's structure and ground state.", "The gap of a halide in r²SCAN is typically 25 to 35% too narrow, by our tests."], "caution": "Some of these results are doubtful; see the notes after them.", "structure": {"origin_choice": 2, "cell": {"a": 6.215, "c": 12.791}, "sites": [["K", "4a", 0, 0.25, 0.125], ["H", "16f", 0.1218, 0.0961, 0.6885], ["F", "4b", 0, 0.25, 0.625], ["F", "16f", 0.2045, 0.4927, 0.2714]], "relaxed_in": "r²SCAN", "starting_structure": "a measured one from the Crystallography Open Database"}, "values": {"net_doping_per_cm3": [1e+18, 1e+19, 1e+20, 1e+21], "seebeck_coefficient_microvolt_per_K": {"300 K": [-436, -242, -85, null], "600 K": [-525, -329, -148, null], "900 K": [-578, -381, -192, null]}, "seebeck_coefficient_with_scattering_by_density_of_states_microvolt_per_K": {"300 K": [-387, -199, -60, null], "600 K": [-479, -284, -112, null], "900 K": [-531, -335, -151, null]}, "seebeck_coefficient_by_axis_microvolt_per_K": {"a": {"300 K": [-436, -242, -85, null], "600 K": [-525, -329, -148, null], "900 K": [-578, -381, -192, null]}, "c": {"300 K": [-435, -242, -85, null], "600 K": [-526, -329, -148, null], "900 K": [-578, -381, -192, null]}}, "conductivity_over_relaxation_time_1e18_per_ohm_m_s": {"300 K": [0.044, 0.44, 4.3, null], "600 K": [0.043, 0.43, 4.3, null], "900 K": [0.043, 0.43, 4.2, null]}, "conductivity_over_relaxation_time_by_axis_1e18_per_ohm_m_s": {"a": {"300 K": [0.044, 0.44, 4.3, null], "600 K": [0.043, 0.43, 4.3, null], "900 K": [0.043, 0.43, 4.2, null]}, "c": {"300 K": [0.044, 0.44, 4.3, null], "600 K": [0.043, 0.43, 4.3, null], "900 K": [0.043, 0.43, 4.2, null]}}, "fermi_level_above_the_conduction_band_bottom_eV": {"300 K": [-0.06, 0.0, 0.12, null], "600 K": [-0.19, -0.06, 0.1, null], "900 K": [-0.33, -0.15, 0.07, null]}, "conductivity_mass_in_electron_masses": {"300 K": [0.64, 0.64, 0.65, null], "600 K": [0.65, 0.65, 0.66, null], "900 K": [0.66, 0.66, 0.67, null]}, "seebeck_mass_in_electron_masses": {"300 K": [0.64, 0.64, 0.64, null], "600 K": [0.64, 0.64, 0.64, null], "900 K": [0.64, 0.64, 0.64, null]}, "highest_power_factor_over_relaxation_time_1e10_W_per_m_K2_s": {"300 K": 3.4, "600 K": 9.4, "900 K": 17}, "doping_at_that_power_factor_per_cm3": {"300 K": 5e+19, "600 K": 1e+20, "900 K": 2e+20}, "seebeck_coefficient_at_that_power_factor_microvolt_per_K": {"300 K": -129, "600 K": -132, "900 K": -135}, "gap_of_these_bands_eV": 8.49}, "ground_state": {"method": "r²SCAN", "program": "dft", "energy_above_hull_meV_per_atom": 0, "magnetic_order": "none"}, "notes_on_the_results": {"notes": ["The bands have a gap of 8.49 eV, against a gap of 8.49 eV without spin–orbit coupling.", "Within 0.3 eV of their bottom, the conduction bands have minima at Γ (one valley).", "A null Seebeck coefficient at one doping is where the Fermi level would lie over 0.5 eV beyond the gap, which wasn't calculated.", "The remaining notes are on the crystal's structure and ground state.", "Its volume ends 8% smaller than in the measured structure from which it began, which is beyond the usual error."]}, "run_times": {"this_property": ["r²SCAN+SOC single point with band energies, 3 runs (20 atoms, 36 k-points): from 8 s (bands at 15 k-points) to 19 s (bands at 56 k-points) on 16 vCPUs (AMD EPYC), summing to 37 s.", "BoltzTraP2, band interpolation and Boltzmann transport (20 atoms, 23 bands, 65 irreducible k-points): 7 s on 4 vCPUs (AMD EPYC).", "BoltzTraP2, band interpolation and search for valleys (20 atoms, 23 bands, 65 irreducible k-points): 3 s on 4 vCPUs (AMD EPYC).", "Together these used 11 vCPU-minutes."]}}